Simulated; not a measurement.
{"material": "amorphous Si₀.₈Al₀.₂O₁.₉ on monolayer WS₂", "family": "amorphous insulators on monolayer channels", "design": {"channel": "WS2", "host": "Si", "guest": "Al", "share": 0.2, "nitrogen": 0}, "what": "one cell of amorphous Si₀.₈Al₀.₂O₁.₉", "formula": "Al8O76Si32", "method": "Quenched from the melt with the learned potential PET-MAD, which also gave the vibrations, and relaxed with its cell in r²SCAN (our DFT code). The gap with vibrations is from one snapshot, so its difference from the gap at rest is noisy. A gap is at Γ. It passes over one filled level for every 20 anions, and up to as many empty ones that are spread over fewer than ten atoms. The optical permittivity is from r²SCAN in VASP.", "check_against_measurements": {"summary": "This method failed its check, against 20 barriers for holes by photoemission on MoS₂ and WS₂ of one or more layers. A change of insulator was 1.31 eV off (root mean square), where 0.5 was allowed and predicting no change gives 1.28. The values were 1.0 eV off, and the worst, one each of TiO₂ and ZnO, 2.5 eV. Three changes of channel on silica were 0.95 eV off, against 0.57. Six conduction edges by internal photoemission were from 0.4 eV too low to 1.4 eV too high. These figures are from before hydrogen was tethered to the anions in the melt. The channel's gap, which the barrier for electrons subtracts, is unchecked, as are the density, the permittivity and the bonds.", "properties": {}}, "caveats": ["By our own rule, a cell is partly crystallised if its cations' strongest Bragg peak is over half a perfect crystal's. Glassy ones have 0.15 to 0.4 of it, and some lie between.", "The hybrid's gaps of these glasses can miss those of real films by about 2 eV either way. Silica's is 9.9 eV against a measured 8.9 (Afanas'ev and Stesmans, 2000)."], "quench_ps": 13.8, "partly_crystallised": false, "density_g_cm3": 2.165, "optical_permittivity_zz": 2.111, "gap_ev": {"r2scan": 5.516, "hse06": 6.62, "dielectric_dependent_pbe0": 9.702, "dielectric_dependent_pbe0_with_vibrations": 9.284}, "cations": {"Al": {"anions_around": 3.875, "median_bond_angstrom": 1.728}, "Si": {"anions_around": 4.0, "median_bond_angstrom": 1.617}}, "largest_force_left_ev_angstrom": 0.042, "structure_from_learned_potential": {"lattice_angstrom": [[12.109, 0.0, 0.0], [0.0, 12.109, 0.0], [0.0, 0.0, 12.109]], "sites_fractional": [["O", 0.7412, 0.9471, 0.011], ["O", 0.3558, 0.1356, 0.7414], ["O", 0.4988, 0.0636, 0.31], ["O", 0.0194, 0.7446, 0.4572], ["O", 0.6359, 0.6616, 0.2543], ["O", 0.6447, 0.3646, 0.5514], ["O", 0.9564, 0.621, 0.7896], ["Si", 0.0342, 0.526, 0.741], ["O", 0.4619, 0.3647, 0.3059], ["O", 0.6036, 0.8661, 0.537], ["O", 0.5416, 0.4822, 0.7006], ["O", 0.4513, 0.124, 0.5356], ["O", 0.3601, 0.5941, 0.6604], ["O", 0.5549, 0.8866, 0.1996], ["Si", 0.4616, 0.7146, 0.9452], ["O", 0.356, 0.6623, 0.0106], ["Si", 0.1391, 0.6902, 0.4656], ["Si", 0.8578, 0.6539, 0.8766], ["O", 0.0273, 0.1592, 0.1025], ["O", 0.8572, 0.787, 0.9019], ["O", 0.2263, 0.9272, 0.0271], ["Si", 0.3823, 0.4146, 0.402], ["Si", 0.5143, 0.1778, 0.0313], ["Si", 0.8777, 0.6414, 0.1199], ["Si", 0.7347, 0.8728, 0.5792], ["O", 0.1271, 0.557, 0.4694], ["Si", 0.4714, 0.9878, 0.2037], ["O", 0.1465, 0.1514, 0.4559], ["O", 0.7489, 0.9991, 0.6167], ["Al", 0.9875, 0.8416, 0.18], ["Si", 0.0987, 0.3035, 0.8115], ["Si", 0.3435, 0.8514, 0.7838], ["O", 0.8262, 0.8525, 0.4842], ["O", 0.0542, 0.2628, 0.6935], ["O", 0.8128, 0.7604, 0.1126], ["O", 0.1776, 0.0541, 0.2066], ["Al", 0.544, 0.117, 0.4293], ["O", 0.1512, 0.5763, 0.7065], ["O", 0.8923, 0.5963, 0.9953], ["O", 0.4395, 0.2184, 0.9252], ["Si", 0.7251, 0.257, 0.5458], ["O", 0.9429, 0.1459, 0.5254], ["Al", 0.5558, 0.7469, 0.1749], ["O", 0.0598, 0.4309, 0.8286], ["O", 0.9179, 0.5087, 0.4226], ["Al", 0.3672, 0.6794, 0.3631], ["O", 0.0342, 0.2405, 0.9084], ["O", 0.9945, 0.0983, 0.3139], ["O", 0.7569, 0.5638, 0.5876], ["Si", 0.3244, 0.1975, 0.8572], ["Si", 0.9965, 0.1333, 0.9752], ["Si", 0.0796, 0.144, 0.221], ["Al", 0.9705, 0.2746, 0.5793], ["O", 0.9301, 0.8698, 0.3024], ["O", 0.3476, 0.9287, 0.212], ["O", 0.8383, 0.3305, 0.5275], ["O", 0.5003, 0.2759, 0.6853], ["Si", 0.4794, 0.5964, 0.7184], ["O", 0.1396, 0.8398, 0.1941], ["O", 0.2347, 0.2944, 0.827], ["Si", 0.0261, 0.0846, 0.4453], ["Si", 0.529, 0.3827, 0.6138], ["O", 0.2537, 0.947, 0.8122], ["O", 0.513, 0.2824, 0.1138], ["O", 0.0005, 0.6865, 0.1748], ["O", 0.4141, 0.8559, 0.6665], ["Si", 0.4967, 0.795, 0.5751], ["Al", 0.717, 0.6517, 0.6857], ["O", 0.2575, 0.1183, 0.9403], ["O", 0.2128, 0.7122, 0.3527], ["O", 0.8163, 0.555, 0.1964], ["O", 0.5541, 0.6882, 0.6484], ["O", 0.753, 0.7884, 0.6765], ["Si", 0.4645, 0.1485, 0.6656], ["O", 0.2732, 0.3362, 0.4121], ["Al", 0.1444, 0.6928, 0.218], ["O", 0.9903, 0.4704, 0.6242], ["Si", 0.2458, 0.6606, 0.6787], ["O", 0.619, 0.4587, 0.174], ["O", 0.3544, 0.5402, 0.3799], ["Si", 0.697, 0.0802, 0.7068], ["O", 0.9504, 0.9085, 0.0622], ["O", 0.7438, 0.6156, 0.8225], ["O", 0.6717, 0.1735, 0.4566], ["O", 0.8639, 0.1242, 0.9787], ["O", 0.4091, 0.4805, 0.1284], ["Si", 0.9475, 0.8567, 0.4311], ["O", 0.5584, 0.725, 0.0325], ["O", 0.6409, 0.1465, 0.9944], ["Si", 0.1966, 0.0023, 0.9207], ["O", 0.2639, 0.744, 0.7786], ["Si", 0.2271, 0.941, 0.1592], ["O", 0.4134, 0.6877, 0.22], ["O", 0.7365, 0.2024, 0.6673], ["O", 0.743, 0.0515, 0.8254], ["O", 0.2233, 0.594, 0.1602], ["O", 0.0654, 0.0304, 0.918], ["Si", 0.8372, 0.8544, 0.0154], ["Si", 0.6922, 0.5416, 0.2522], ["Si", 0.0221, 0.48, 0.4924], ["Si", 0.1593, 0.2733, 0.4007], ["O", 0.4315, 0.7533, 0.4675], ["Al", 0.7867, 0.4786, 0.4814], ["O", 0.0289, 0.9549, 0.4754], ["O", 0.4378, 0.405, 0.5221], ["O", 0.7008, 0.4829, 0.3688], ["O", 0.4284, 0.8318, 0.8857], ["O", 0.063, 0.3473, 0.4718], ["O", 0.5636, 0.0714, 0.7122], ["Si", 0.3515, 0.6006, 0.1285], ["Si", 0.502, 0.3968, 0.1804], ["O", 0.4668, 0.0691, 0.095], ["O", 0.128, 0.2602, 0.2709], ["Si", 0.7443, 0.0701, 0.9564], ["O", 0.2129, 0.7293, 0.5681], ["O", 0.4849, 0.6279, 0.8454]]}, "structure_after_r2scan": {"lattice_angstrom": [[11.885, 0.163, -0.037], [0.163, 12.427, -0.101], [-0.037, -0.101, 12.106]], "sites_fractional": [["O", 0.74, 0.9479, 0.0043], ["O", 0.3517, 0.1414, 0.7411], ["O", 0.4996, 0.0607, 0.3131], ["O", 0.0175, 0.7504, 0.4506], ["O", 0.6331, 0.6616, 0.2585], ["O", 0.6415, 0.3607, 0.5528], ["O", 0.9595, 0.621, 0.7911], ["Si", 0.0381, 0.5243, 0.7446], ["O", 0.4698, 0.3659, 0.3071], ["O", 0.6013, 0.8576, 0.5389], ["O", 0.5413, 0.4807, 0.7021], ["O", 0.4485, 0.1379, 0.5331], ["O", 0.364, 0.6017, 0.6604], ["O", 0.5579, 0.8863, 0.1985], ["Si", 0.4625, 0.7117, 0.9481], ["O", 0.3574, 0.6584, 0.0115], ["Si", 0.1354, 0.688, 0.4655], ["Si", 0.8582, 0.6559, 0.8766], ["O", 0.0258, 0.1607, 0.1007], ["O", 0.8572, 0.7859, 0.8999], ["O", 0.2239, 0.9297, 0.0249], ["Si", 0.3832, 0.4133, 0.4008], ["Si", 0.5137, 0.1782, 0.0359], ["Si", 0.8761, 0.6479, 0.1208], ["Si", 0.7353, 0.8705, 0.5751], ["O", 0.1248, 0.5582, 0.468], ["Si", 0.4742, 0.9887, 0.204], ["O", 0.1494, 0.1519, 0.4524], ["O", 0.744, 0.9944, 0.6134], ["Al", 0.9905, 0.8425, 0.1762], ["Si", 0.0936, 0.3048, 0.8157], ["Si", 0.341, 0.8464, 0.7865], ["O", 0.824, 0.8588, 0.475], ["O", 0.0551, 0.2661, 0.6947], ["O", 0.8096, 0.7654, 0.1103], ["O", 0.168, 0.0457, 0.2089], ["Al", 0.5432, 0.1235, 0.4278], ["O", 0.1598, 0.5691, 0.7171], ["O", 0.891, 0.6014, 0.9961], ["O", 0.4354, 0.2174, 0.9314], ["Si", 0.7262, 0.2561, 0.5444], ["O", 0.9457, 0.1485, 0.5282], ["Al", 0.5551, 0.7486, 0.1784], ["O", 0.0544, 0.4304, 0.8323], ["O", 0.9178, 0.5016, 0.4237], ["Al", 0.3689, 0.6715, 0.3645], ["O", 0.0255, 0.2419, 0.9075], ["O", 0.9877, 0.1051, 0.3147], ["O", 0.7585, 0.5579, 0.5912], ["Si", 0.3209, 0.1966, 0.8609], ["Si", 0.9937, 0.1364, 0.9732], ["Si", 0.0746, 0.1423, 0.2208], ["Al", 0.974, 0.2752, 0.578], ["O", 0.933, 0.8789, 0.2967], ["O", 0.3498, 0.9318, 0.2087], ["O", 0.8387, 0.3299, 0.5284], ["O", 0.495, 0.281, 0.6898], ["Si", 0.4848, 0.5965, 0.7202], ["O", 0.1456, 0.8355, 0.1905], ["O", 0.2304, 0.2944, 0.8371], ["Si", 0.0269, 0.0871, 0.4436], ["Si", 0.525, 0.3822, 0.6168], ["O", 0.2545, 0.9467, 0.8108], ["O", 0.5188, 0.2837, 0.1156], ["O", 0.0004, 0.6917, 0.1755], ["O", 0.413, 0.8466, 0.67], ["Si", 0.4971, 0.7868, 0.5779], ["Al", 0.7222, 0.6548, 0.6816], ["O", 0.2565, 0.1154, 0.9392], ["O", 0.2132, 0.7081, 0.3553], ["O", 0.8181, 0.5638, 0.1979], ["O", 0.5608, 0.6845, 0.6514], ["O", 0.7648, 0.7847, 0.6663], ["Si", 0.4605, 0.1575, 0.6647], ["O", 0.2755, 0.3342, 0.4032], ["Al", 0.1468, 0.6935, 0.2184], ["O", 0.9969, 0.4723, 0.6254], ["Si", 0.2433, 0.6596, 0.684], ["O", 0.6251, 0.4594, 0.1751], ["O", 0.3548, 0.5362, 0.3779], ["Si", 0.697, 0.0804, 0.7019], ["O", 0.9524, 0.9043, 0.0574], ["O", 0.7427, 0.6226, 0.82], ["O", 0.6733, 0.1767, 0.452], ["O", 0.8603, 0.123, 0.9784], ["O", 0.4131, 0.4804, 0.13], ["Si", 0.9483, 0.864, 0.4252], ["O", 0.5603, 0.723, 0.0367], ["O", 0.6387, 0.1437, 0.9921], ["Si", 0.1959, 0.0032, 0.9189], ["O", 0.2577, 0.7452, 0.7823], ["Si", 0.226, 0.9388, 0.1575], ["O", 0.4123, 0.686, 0.2214], ["O", 0.7386, 0.1974, 0.6624], ["O", 0.744, 0.0508, 0.8204], ["O", 0.2233, 0.5926, 0.1598], ["O", 0.0624, 0.0343, 0.9142], ["Si", 0.8363, 0.8544, 0.0126], ["Si", 0.6936, 0.5445, 0.2544], ["Si", 0.0256, 0.4777, 0.4936], ["Si", 0.1618, 0.2702, 0.3976], ["O", 0.4312, 0.7427, 0.4712], ["Al", 0.7863, 0.4748, 0.4835], ["O", 0.0295, 0.9598, 0.4709], ["O", 0.4313, 0.4047, 0.5249], ["O", 0.7002, 0.4871, 0.3703], ["O", 0.426, 0.8259, 0.89], ["O", 0.0676, 0.3462, 0.4733], ["O", 0.5612, 0.0786, 0.7082], ["Si", 0.3535, 0.5986, 0.1288], ["Si", 0.5083, 0.3973, 0.1816], ["O", 0.4689, 0.0735, 0.1006], ["O", 0.1273, 0.2543, 0.2688], ["Si", 0.7428, 0.0676, 0.9518], ["O", 0.2019, 0.7237, 0.5747], ["O", 0.4895, 0.6278, 0.8472]]}, "run_times": ["r²SCAN and HSE06 on the channel in our DFT code, 2 runs (3 to 12 atoms): 22 to 28 s each on 16 vCPUs (AMD EPYC, Intel Xeon).", "melt, quench and vibrations of the glass with PET-MAD, 6 runs (116 atoms): 2,184 to 2,346 s each on 4 vCPUs (AMD EPYC).", "r²SCAN relaxation of the glass in our DFT code, 6 runs (116 atoms): 107 to 225 s each on 16 vCPUs (AMD EPYC, Intel Xeon).", "levels of the glass in our DFT code, once with HSE06 and twice with dielectric-dependent PBE0, 6 runs (116 atoms): 189 to 423 s each on 16 vCPUs (AMD EPYC).", "melt and quench of the film with PET-MAD, 16 runs (128 atoms): 1,757 to 4,243 s each on 4 vCPUs (AMD EPYC).", "relaxation of the sheet on the film with PET-MAD and D3, 16 runs (164 atoms): 246 to 964 s each on 4 vCPUs (AMD EPYC, Intel Xeon).", "r²SCAN+rVV10 relaxation of the stack in our DFT code, 16 runs (164 atoms): 51 to 255 s each on 16 vCPUs (AMD EPYC, Intel Xeon)."]}